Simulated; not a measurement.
{"formula": "MgNiSnO4", "space_group": "Imma", "property": "surface energy and band edges", "of": {"face": "(0 1 1)", "terminations": ["Sn, with Mg at 0.58 Å beneath it as cut", "Mg, with 3 O at 0.70 Å beneath it as cut"]}, "method": {"name": "r²SCAN+U (U = 2.4 eV on Ni) on a slab", "program": "dft"}, "notes": ["The cut breaks 9.4 Sn–O (2.03 to 2.09 Å) and 6.3 Mg–O (1.99 Å) bonds per nm², for the two new faces together.", "The slab's two sides differ, so its energy and stress are their means, and any pair of numbers is in the order of the terminations.", "With a U, the d or f electrons at a face may have several states, and no other was sought.", "The slab is bare and stoichiometric. A learned potential (PET-OMat) chose its cut and starting positions, from which r²SCAN+U relaxed it, with its middle held.", "The values leave out spin–orbit coupling.", "The remaining notes are on the crystal's structure and ground state.", "In our tests on oxides of divalent Mn or Ni, the gap in r²SCAN with a U was mostly too narrow, by up to 1.8 eV.", "r²SCAN+U can choose the wrong magnetic order, or give one to a crystal that really has none."], "caution": "Some of these results are doubtful; see the notes after them.", "values": {"mean_surface_energy_J_per_m2": null, "ionisation_energy_eV": null, "electron_affinity_eV": null}, "structure": {"cell": {"a": 6.034, "b": 6.218, "c": 8.562}, "sites": [["Mg", "4e", 0, 0.25, 0.6344], ["Ni", "4c", 0.25, 0.25, 0.25], ["Sn", "4a", 0, 0, 0], ["O", "8h", 0, 0.0173, 0.2369], ["O", "8i", 0.2327, 0.25, 0.0035]], "relaxed_in": "r²SCAN+U (U = 2.4 eV on Ni)", "starting_structure": "a calculated one from the Alexandria database", "slab": {"atoms": 112, "thickness_A": 20.1, "surface_cell": {"a": 6.03, "b": 10.58, "gamma": 90.0}}}, "ground_state": {"method": "r²SCAN+U", "program": "dft", "energy_above_hull_meV_per_atom": 12, "magnetic_order": "antiferromagnetic"}, "notes_on_the_results": {"notes": ["The slab, or the cell that it's set against, may not have kept the crystal's state of spins and orbitals, since the slab has under a quarter of that cell's gap. So its figures are unreliable, and none is given as a value."], "on_the_method": {"known_error": "None applies, since it gives no value."}}, "run_times": {"this_property": ["The learned potential PET-OMat, first guess at the structure, which DFT may not use (28 atoms): 8 s on 4 vCPUs (Intel Xeon).", "The learned potential PET-OMat, screening and relaxations of candidate slabs, 4 runs: from 2.5 min (at most 96 atoms, 1 face) to 6.3 min (at most 200 atoms, 6 faces) on 16 vCPUs (AMD EPYC), summing to 18 min.", "r²SCAN+U relaxation in a fixed cell, 10 runs (spin-polarised, cell with vacuum): from 92 s (84 atoms, 4 k-points, 5 steps) to 8.9 min (112 atoms, 24 k-points, 6 steps) on 16 vCPUs (AMD EPYC), summing to 37 min.", "r²SCAN+U single point, 16 runs (spin-polarised): from 11 s (28 atoms, 54 k-points) to 18 min (112 atoms, 54 k-points, cell with vacuum) on 16 vCPUs (AMD EPYC), summing to 65 min.", "r²SCAN+U single point, 2 runs (28 atoms, 40 k-points, spin-polarised): 30 to 32 s each on 4 vCPUs (AMD EPYC).", "r²SCAN+U single point with band energies, 3 runs (spin-polarised, cell with vacuum): from 8.5 min (140 atoms, 8 k-points, bands at 14 k-points) to 18 min (140 atoms, 9 k-points, bands at 20 k-points) on 16 vCPUs, summing to 36 min.", "r²SCAN+U single point with band energies (28 atoms, 24 k-points, bands at 1 k-point, spin-polarised): 18 s on 4 vCPUs (AMD EPYC).", "HSE06 single point, 3 runs (spin-polarised): from 42 s (28 atoms, 24 k-points) to 7.1 min (84 atoms, 4 k-points, cell with vacuum) on 16 vCPUs (AMD EPYC), summing to 12 min.", "HSE06 single point, unfinished, 2 runs (84 atoms, 8 k-points, spin-polarised, cell with vacuum): 5.0 h each on 32 vCPUs (AMD EPYC).", "Together these used 365 vCPU-hours.", "These runs were for 4 cuts of its faces together."]}}